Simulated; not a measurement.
{"formula": "NiSiSe3", "space_group": "C2/m", "property": "band gap", "method": {"name": "HSE06, without phonons or spin–orbit coupling, but for the values that name the coupling", "program": "dft", "known_error": "In our tests on eight compounds of Cr, Fe, Co or Ni without moments, HSE06's gap was always wider than the measured one, by 0.5 to 2.3 eV, about as much as it lay above plain r²SCAN's."}, "notes": ["HSE06's band edges were sought on its k-mesh, at points where the ground state's bands lie at or near their edges, and where its own levels pointed to a narrower gap. So a place that symmetry doesn't fix is usually taken from those bands, and is only rough.", "Coordinates of k are in the reciprocal axes of the conventional cell."], "caution": "The crystal's structure or ground state is in some doubt; see the notes after the results.", "structure": {"cell": {"a": 14.608, "b": 3.471, "c": 9.263, "beta": 104.57}, "sites": [["Ni", "4i", 0.1121, 0, 0.4678], ["Si", "4i", 0.414, 0, 0.2052], ["Se", "4i", 0.1286, 0, 0.9575], ["Se", "4i", 0.3215, 0, 0.3716], ["Se", "4i", 0.425, 0, 0.703]], "relaxed_in": "r²SCAN+rVV10", "starting_structure": "a calculated one from the Alexandria database"}, "values": {"band_gap_eV": 2.01, "gap_type": "indirect", "valence_top_at": "Γ", "conduction_bottom_at": "near k = (0, 0.23, 0.5)", "least_direct_gap_eV": 2.43, "least_direct_gap_at": "near k = (0, 0.23, 0.5)", "band_gap_with_spin_orbit_eV": 2.0}, "ground_state": {"method": "r²SCAN+rVV10", "program": "dft", "energy_above_hull_meV_per_atom": 56, "band_gap_eV": 0.85, "magnetic_order": "none"}, "notes_on_the_results": {"notes": ["The gap with spin–orbit coupling is HSE06's, less the 0.01 eV that the coupling takes from the gap in r²SCAN on this structure.", "The remaining notes are on the crystal's structure and ground state.", "The crystal's relaxation moved far from the starting structure."]}, "run_times": {"this_property": ["HSE06 single point with band energies (10 atoms, 81 k-points, bands at 10 k-points): 28 s on 16 vCPUs (AMD EPYC).", "r²SCAN single point, 2 runs (10 atoms): 10 s (60 k-points) and 22 s (180 k-points) on 4 vCPUs (AMD EPYC).", "r²SCAN single point with band energies (10 atoms, 120 k-points, bands at 170 k-points): 12 s on 16 vCPUs (AMD EPYC).", "r²SCAN single point with band energies, 2 runs (10 atoms, 120 k-points): 16 s (bands at 15 k-points) and 19 s (bands at 41 k-points) on 4 vCPUs (AMD EPYC).", "r²SCAN+SOC single point with band energies (10 atoms, 81 k-points, with a search for the band edges over many further k-points): 15 s on 16 vCPUs (AMD EPYC).", "Together these used 19 vCPU-minutes.", "Of these, the runs added for a study of the band edges with spin–orbit coupling (methods run: r²SCAN, r²SCAN+SOC) used 12 vCPU-minutes.", "A calculation may also rest on runs that weren't added for it."]}}